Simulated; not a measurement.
{"formula": "SrSe", "space_group": "Fm-3m", "property": "the elastic constants, and the bulk, shear and Young's moduli", "method": {"name": "small strains, starting from the crystal as relaxed in rev-vdW-DF2", "program": "VASP 6.6.1", "run_in": "rev-vdW-DF2", "as_run": ["VASP strained the relaxed crystal, in rev-vdW-DF2."], "in_general": "The cell is strained slightly along each independent direction, its atoms are relaxed, and the elastic constants are read from the stresses, in the ground state's own method and magnetic order. The moduli are Hill's means for a dense polycrystal at 0 K. They say how a perfect crystal gives at first, and nothing of when it yields or breaks. Our DFT code, VASP or ABINIT gives the forces and stresses, and our own scripts fit the constants to them. Outside our DFT code they also relax the atoms, and they correct VASP's stress for its cutoff."}, "notes": ["VASP strained the relaxed crystal, in rev-vdW-DF2."], "structure": {"cell": {"a": 6.244}, "sites": [["Sr", "4a", 0, 0, 0], ["Se", "4b", 0.5, 0.5, 0.5]], "relaxed_in": "rev-vdW-DF2", "starting_structure": "a measured one from the Crystallography Open Database"}, "values": {"bulk_modulus_in_GPa": 44, "shear_modulus_in_GPa": 29, "Young's_modulus_in_GPa": 72}, "notes_on_the_results": {"notes": ["Elastic constants in GPa (atoms relaxed under strains of about 1%): C₁₁ = 106, C₁₂ = 13.5, C₄₄ = 21.3.", "A polycrystal, by Hill's mean: bulk modulus 44.3 GPa, shear modulus 29.2 GPa, Young's modulus 71.8 GPa, Poisson's ratio 0.23."]}, "run_times": {"this_calculation": ["The learned potential PET-OMat, finite-difference Hessian to precondition DFT's relaxation, 2 runs (2 atoms): 1 s each on 4 vCPUs (AMD EPYC).", "VASP, rev-vdW-DF2 relaxation in a fixed cell for the elastic constants, 2 runs (2 atoms, 7×7×7 k-mesh, 1 step): 17 to 24 s each on 16 vCPUs (AMD EPYC).", "Together these used 11 vCPU-minutes."]}}